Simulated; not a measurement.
{"formula": "ThFe4P12", "space_group": "Im-3", "property": "quasiparticle band gap", "method": {"name": "G₀W₀ from r²SCAN with the DFT code's correction for the incomplete basis and the self-energy's off-diagonal terms, without phonons or spin–orbit coupling, but for the values that name the coupling", "program": "The DFT code, with the basis correction and the off-diagonal terms from", "known_error": "In our tests on 9 compounds of Fe, Co or Ni, G₀W₀ from r²SCAN with the basis correction and the self-energy's diagonal alone missed 9 measured band gaps by 0.3 eV on average (by 35% in the median) and by 0.4 at worst, and was too wide in 8 and too narrow in 1. Spin–orbit coupling was included in 7 of those tests."}, "notes": ["If the gap lies between d levels of Fe, it is among the least sure in GW, and can change by over 0.5 eV with the functional that GW starts from.", "For the gap with spin–orbit coupling, each band edge is moved as the coupling moves it in r²SCAN.", "Coordinates of k are in the reciprocal axes of the conventional cell."], "caution": "Some of these results are doubtful; see the notes after them.", "structure": {"cell": {"a": 7.781}, "sites": [["Th", "2a", 0, 0, 0], ["Fe", "8c", 0.25, 0.25, 0.25], ["P", "24g", 0, 0.1517, 0.3516]], "relaxed_in": "r²SCAN", "starting_structure": "a measured one from the Crystallography Open Database"}, "values": {"band_gap_eV": 0.9, "gap_type": "direct, or nearly so", "valence_top_at": "Γ", "conduction_bottom_at": "Γ", "least_direct_gap_eV": 0.9, "numerical_error_eV": 0.25, "quasiparticle_weight_at_valence_top": 0.78, "quasiparticle_weight_at_conduction_bottom": 0.74, "gap_between_the_same_states_in_r²SCAN_eV": 0.78, "gap_between_the_same_states_with_bare_exchange_eV": 5.4, "band_gap_with_spin_orbit_eV": 0.88, "least_direct_gap_with_spin_orbit_eV": 0.88}, "ground_state": {"method": "r²SCAN", "program": "dft", "energy_above_hull_meV_per_atom": 0, "band_gap_eV": 0.78, "band_gap_with_spin_orbit_eV": 0.77, "magnetic_order": "none"}, "notes_on_the_results": {"notes": ["Other k-points, in another valley or along a flat band, lie so near an edge in energy that whether the gap is direct is too close to tell. Taken at face value, the conduction band is 0.03 eV higher at a point near k = (0.38, 0, 0.12) than at Γ.", "On 64 k-points, with the screening and the empty bands cut off at 100 eV, G₀W₀'s gap is an unconverged 1.27 eV between the two states that form the edges with the basis correction, but before the bands mix. Extrapolating the mesh, from 32 and 64 points, changes that by 0.00 eV. The DFT code's own correction for the incomplete basis, taken from two further runs on that finer mesh, one without it and one with it and with the program's own choice of bands and screening cutoff, changes it by −0.39 eV. The self-energy's off-diagonal terms, which let the bands mix, are from one more run on that mesh, with more bands, and change the gap by +0.02 eV. The numerical error is about ±0.25 eV, mostly from the basis. The basis's share of that error isn't measured for this crystal, but is taken as 40% of the correction, and at least 0.25 eV. That of the mixing is taken as 2% of the gap.", "r²SCAN can mix the empty f levels of Th with the d levels, which the off-diagonal terms can undo. For Th the effect of those terms is less sure, and may be overstated.", "The weights Z, the gaps between the same states and any remark on the bands' order are for the states before they mix.", "The compact d and f levels of Fe and Th converge very slowly with the basis in GW, so where they form a band edge, the gap rests on the DFT code's correction for that basis, and may be off by a few tenths of an eV.", "Spin–orbit coupling changes r²SCAN's gap by under 0.02 eV.", "The quasiparticle equation is linearised, but for the off-diagonal terms' effect, which is the difference between its roots with and without them. The weights Z are from the runs without the basis correction.", "The DFT code gives the quasiparticle levels and their correction for the basis, and our own scripts extrapolate them in k-points and interpolate them onto a denser mesh of k-points."]}, "run_times": {"this_property": ["G₀W₀@r²SCAN quasiparticle energies with their ground state (17 atoms, 32 k-points, 603 bands, 100 eV screening cutoff): 67 s on 4 vCPUs (Intel Xeon).", "G₀W₀@r²SCAN quasiparticle energies with their ground state (17 atoms, 4×4×4 k-mesh, 603 bands, 100 eV screening cutoff): 54 s on 16 vCPUs (Intel Xeon).", "G₀W₀@r²SCAN quasiparticle energies without the basis correction, with their ground state (17 atoms, 4×4×4 k-mesh, 603 bands, 100 eV screening cutoff): 2.2 min on 16 vCPUs (Intel Xeon).", "G₀W₀@r²SCAN quasiparticle energies with the basis correction, with their ground state (17 atoms, 4×4×4 k-mesh, 400 bands, 100 eV screening cutoff): 2.1 min on 16 vCPUs (Intel Xeon).", "G₀W₀@r²SCAN quasiparticle energies with the basis correction and off-diagonal terms, with their ground state (17 atoms, 4×4×4 k-mesh, 508 bands, 100 eV screening cutoff): 4.4 min on 16 vCPUs (Intel Xeon).", "r²SCAN+SOC single point with band energies (17 atoms, 4×4×4 k-mesh, with a search for the band edges over many further k-points): 14 s on 16 vCPUs (Intel Xeon).", "Together these used 2.7 vCPU-hours."]}}